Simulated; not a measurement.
{"material": "amorphous Pr₀.₉Ti₀.₁O₀.₉₄N₀.₄ on 4H-SiC", "family": "amorphous insulators on GaN and silicon carbide", "design": {"channel": "4H-SiC", "host": "Pr", "guest": "Ti", "share": 0.1, "nitrogen": 0.3}, "what": "one periodic stack of amorphous Pr₀.₉Ti₀.₁O₀.₉₄N₀.₄ and 4H-SiC(0001), with two interfaces", "formula": "Pr35Ti4C120H24N19O44Si120", "method": "Quenched from the melt with the learned potential PET-MAD, and partly relaxed in r²SCAN (our DFT code) with the channel's inner planes held. The barriers use this stack's line-up, HSE06 edges for the channel, and dielectric-dependent PBE0 edges for the vibrating glass. The channel is two mirrored halves, whose backs are capped with hydrogen and face each other across a gap.", "check_against_measurements": {"summary": "Barriers for holes were compared with 18 photoemission values from three groups, mostly of simple oxides on GaN. A change of insulator within one group's values was 0.63 eV off, against 1.03 eV for predicting no change, but among the metal oxides alone it was hardly better than predicting no change. Barriers for electrons failed the same check (1.6 eV off, no better than no change), and oxynitrides, the interface's own dipole and the other properties are unchecked.", "properties": {"barrier for holes": {"bar": "missed, with an error in a change of 0.63 eV, where 0.5 was allowed and predicting no change gives 1.03", "least_change_taken_as_resolved": "0.65 eV"}}, "failed": {"barrier for electrons": "an error in a change of 1.63 eV, against a bar of 0.50 and 1.60 for predicting no change"}}, "known_limit": "Against 12 measured cases on GaN and SiC, ten of this method's conduction edges were within about 0.8 eV, as often high as low. MgO's was about 3 eV too low, and that of an oxide of Al and Ti 1.5 eV too high. So a change in the barrier for electrons between insulators was no better than predicting none. Where our DFT code holds a lanthanide's 4f shell in the core, it uses pslibrary's PAW files with an added f projector. That projector was set by agreement with VASP, so a repeat in VASP isn't wholly independent.", "caveats": ["The learned potential treated Pr as La. DFT has Pr with its 4f shell in the core, so the edges leave out any 4f levels.", "By our own rule, a cell is partly crystallised if its cations' strongest Bragg peak is over half a perfect crystal's. Glassy ones have 0.15 to 0.4 of it, and some lie between.", "The hybrid's gaps of these glasses can miss those of real films by about 2 eV either way. Silica's is 9.9 eV against a measured 8.9 (Afanas'ev and Stesmans, 2000), and MgO's barriers on GaN are 2.3 eV for holes and 0.1 for electrons, against a measured 1.2 and 2.8 (Supardan and colleagues, 2019)."], "quench_ps": 13.8, "partly_crystallised": false, "strongest_bragg_peak_of_the_cations": 0.255, "barriers_ev": {"electrons": -0.321, "holes": 0.439}, "r2scan_gap_at_one_k_point_ev": 0.85, "largest_force_left_ev_angstrom": 0.576, "structure_from_learned_potential": {"lattice_angstrom": [[9.228, 5.328, 0.0], [-9.228, 5.328, 0.0], [0.0, 0.0, 48.455]], "sites_fractional": [["Si", 0.9984, 0.4963, 0.5661], ["Si", 0.1708, 0.8374, 0.5688], ["Si", 0.0048, 0.0014, 0.565], ["Si", 0.164, 0.3315, 0.5603], ["Si", 0.3269, 0.6617, 0.5656], ["Si", 0.3351, 0.1734, 0.566], ["Si", 0.5025, 0.5027, 0.5662], ["Si", 0.6598, 0.8306, 0.5652], ["Si", 0.501, 0.0056, 0.5677], ["Si", 0.6682, 0.3383, 0.5663], ["Si", 0.8347, 0.6719, 0.5672], ["Si", 0.8351, 0.1614, 0.5665], ["C", 0.1637, 0.6658, 0.5532], ["C", 0.3355, 0.0049, 0.5537], ["C", 0.168, 0.1668, 0.5511], ["C", 0.3346, 0.5, 0.5519], ["C", 0.4945, 0.8341, 0.5533], ["C", 0.5021, 0.3362, 0.5526], ["C", 0.6667, 0.6682, 0.5525], ["C", 0.8325, 0.9965, 0.5526], ["C", 0.6698, 0.1696, 0.5541], ["C", 0.8344, 0.5029, 0.5533], ["C", 0.0029, 0.8339, 0.5532], ["C", 0.9961, 0.3304, 0.5519], ["Si", 0.1659, 0.6671, 0.5142], ["Si", 0.3337, 0.0006, 0.5145], ["Si", 0.167, 0.1664, 0.5128], ["Si", 0.3338, 0.5001, 0.5131], ["Si", 0.4985, 0.8338, 0.5141], ["Si", 0.5007, 0.3338, 0.5138], ["Si", 0.667, 0.6669, 0.5138], ["Si", 0.8329, 0.999, 0.5138], ["Si", 0.6669, 0.1671, 0.5144], ["Si", 0.8335, 0.5009, 0.5141], ["Si", 0.0005, 0.8329, 0.5143], ["Si", 0.999, 0.3327, 0.5131], ["C", 0.1667, 0.5, 0.5007], ["C", 0.3333, 0.8333, 0.5007], ["C", 0.1667, 1.0, 0.5007], ["C", 0.3333, 0.3333, 0.5007], ["C", 0.5, 0.6667, 0.5007], ["C", 0.5, 0.1667, 0.5007], ["C", 0.6667, 0.5, 0.5007], ["C", 0.8333, 0.8333, 0.5007], ["C", 0.6667, 1.0, 0.5007], ["C", 0.8333, 0.3333, 0.5007], ["C", 0.0, 0.6667, 0.5007], ["C", 0.0, 0.1667, 0.5007], ["Si", 0.1667, 0.5, 0.4616], ["Si", 0.3333, 0.8333, 0.4616], ["Si", 0.1667, 1.0, 0.4616], ["Si", 0.3333, 0.3333, 0.4616], ["Si", 0.5, 0.6667, 0.4616], ["Si", 0.5, 0.1667, 0.4616], ["Si", 0.6667, 0.5, 0.4616], ["Si", 0.8333, 0.8333, 0.4616], ["Si", 0.6667, 1.0, 0.4616], ["Si", 0.8333, 0.3333, 0.4616], ["Si", 0.0, 0.6667, 0.4616], ["Si", 0.0, 0.1667, 0.4616], ["C", 0.1667, 0.6667, 0.4486], ["C", 0.3333, 0.0, 0.4486], ["C", 0.1667, 0.1667, 0.4486], ["C", 0.3333, 0.5, 0.4486], ["C", 0.5, 0.8333, 0.4486], ["C", 0.5, 0.3333, 0.4486], ["C", 0.6667, 0.6667, 0.4486], ["C", 0.8333, 0.0, 0.4486], ["C", 0.6667, 0.1667, 0.4486], ["C", 0.8333, 0.5, 0.4486], ["C", 0.0, 0.8333, 0.4486], ["C", 0.0, 0.3333, 0.4486], ["Si", 0.1667, 0.6667, 0.4097], ["Si", 0.3333, 0.0, 0.4097], ["Si", 0.1667, 0.1667, 0.4097], ["Si", 0.3333, 0.5, 0.4097], ["Si", 0.5, 0.8333, 0.4097], ["Si", 0.5, 0.3333, 0.4097], ["Si", 0.6667, 0.6667, 0.4097], ["Si", 0.8333, 0.0, 0.4097], ["Si", 0.6667, 0.1667, 0.4097], ["Si", 0.8333, 0.5, 0.4097], ["Si", 0.0, 0.8333, 0.4097], ["Si", 0.0, 0.3333, 0.4097], ["C", 1.0, 0.5, 0.3968], ["C", 0.1667, 0.8333, 0.3968], ["C", 0.0, 0.0, 0.3968], ["C", 0.1667, 0.3333, 0.3968], ["C", 0.3333, 0.6667, 0.3968], ["C", 0.3333, 0.1667, 0.3968], ["C", 0.5, 0.5, 0.3968], ["C", 0.6667, 0.8333, 0.3968], ["C", 0.5, 1.0, 0.3968], ["C", 0.6667, 0.3333, 0.3968], ["C", 0.8333, 0.6667, 0.3968], ["C", 0.8333, 0.1667, 0.3968], ["Si", 1.0, 0.5, 0.3577], ["Si", 0.1667, 0.8333, 0.3577], ["Si", 0.0, 0.0, 0.3577], ["Si", 0.1667, 0.3333, 0.3577], ["Si", 0.3333, 0.6667, 0.3577], ["Si", 0.3333, 0.1667, 0.3577], ["Si", 0.5, 0.5, 0.3577], ["Si", 0.6667, 0.8333, 0.3577], ["Si", 0.5, 1.0, 0.3577], ["Si", 0.6667, 0.3333, 0.3577], ["Si", 0.8333, 0.6667, 0.3577], ["Si", 0.8333, 0.1667, 0.3577], ["C", 0.1667, 0.6667, 0.3447], ["C", 0.3333, 0.0, 0.3447], ["C", 0.1667, 0.1667, 0.3447], ["C", 0.3333, 0.5, 0.3447], ["C", 0.5, 0.8333, 0.3447], ["C", 0.5, 0.3333, 0.3447], ["C", 0.6667, 0.6667, 0.3447], ["C", 0.8333, 0.0, 0.3447], ["C", 0.6667, 0.1667, 0.3447], ["C", 0.8333, 0.5, 0.3447], ["C", 0.0, 0.8333, 0.3447], ["C", 0.0, 0.3333, 0.3447], ["H", 0.1667, 0.6667, 0.3226], ["H", 0.3333, 0.0, 0.3226], ["H", 0.1667, 0.1667, 0.3226], ["H", 0.3333, 0.5, 0.3226], ["H", 0.5, 0.8333, 0.3226], ["H", 0.5, 0.3333, 0.3226], ["H", 0.6667, 0.6667, 0.3226], ["H", 0.8333, 0.0, 0.3226], ["H", 0.6667, 0.1667, 0.3226], ["H", 0.8333, 0.5, 0.3226], ["H", 0.0, 0.8333, 0.3226], ["H", 0.0, 0.3333, 0.3226], ["Si", 0.9981, 0.4979, 0.0014], ["Si", 0.1591, 0.828, 0.9953], ["Si", 0.0, 0.0032, 0.9995], ["Si", 0.1688, 0.3384, 0.9962], ["Si", 0.3443, 0.676, 0.9976], ["Si", 0.3356, 0.1741, 0.9984], ["Si", 0.501, 0.5019, 0.0097], ["Si", 0.6715, 0.8297, 0.9976], ["Si", 0.5002, 0.0098, 0.9973], ["Si", 0.673, 0.3634, 0.0015], ["Si", 0.8113, 0.6384, 0.0012], ["Si", 0.8322, 0.1688, 0.9982], ["C", 0.17, 0.6681, 0.0111], ["C", 0.3286, 0.0006, 0.0104], ["C", 0.1683, 0.1709, 0.0118], ["C", 0.3336, 0.5035, 0.0124], ["C", 0.5075, 0.8432, 0.0113], ["C", 0.4978, 0.3332, 0.0151], ["C", 0.6662, 0.668, 0.0155], ["C", 0.8322, 0.0018, 0.0119], ["C", 0.6673, 0.1792, 0.0102], ["C", 0.8413, 0.5015, 0.0173], ["C", 0.9898, 0.8252, 0.0099], ["C", 0.0012, 0.3319, 0.0121], ["Si", 0.1679, 0.6681, 0.0508], ["Si", 0.3317, 0.9991, 0.0506], ["Si", 0.1667, 0.1675, 0.0511], ["Si", 0.3321, 0.5005, 0.0524], ["Si", 0.5014, 0.8359, 0.0508], ["Si", 0.4993, 0.3317, 0.0536], ["Si", 0.6678, 0.6685, 0.0537], ["Si", 0.8328, 0.0006, 0.0512], ["Si", 0.6671, 0.1692, 0.0509], ["Si", 0.8351, 0.5002, 0.0542], ["Si", 0.9981, 0.8311, 0.0507], ["Si", 0.0001, 0.3321, 0.0513], ["C", 0.1667, 0.5, 0.0648], ["C", 0.3333, 0.8333, 0.0648], ["C", 0.1667, 1.0, 0.0648], ["C", 0.3333, 0.3333, 0.0648], ["C", 0.5, 0.6667, 0.0648], ["C", 0.5, 0.1667, 0.0648], ["C", 0.6667, 0.5, 0.0648], ["C", 0.8333, 0.8333, 0.0648], ["C", 0.6667, 1.0, 0.0648], ["C", 0.8333, 0.3333, 0.0648], ["C", 0.0, 0.6667, 0.0648], ["C", 0.0, 0.1667, 0.0648], ["Si", 0.1667, 0.5, 0.1039], ["Si", 0.3333, 0.8333, 0.1039], ["Si", 0.1667, 1.0, 0.1039], ["Si", 0.3333, 0.3333, 0.1039], ["Si", 0.5, 0.6667, 0.1039], ["Si", 0.5, 0.1667, 0.1039], ["Si", 0.6667, 0.5, 0.1039], ["Si", 0.8333, 0.8333, 0.1039], ["Si", 0.6667, 1.0, 0.1039], ["Si", 0.8333, 0.3333, 0.1039], ["Si", 0.0, 0.6667, 0.1039], ["Si", 0.0, 0.1667, 0.1039], ["C", 0.1667, 0.6667, 0.1169], ["C", 0.3333, 0.0, 0.1169], ["C", 0.1667, 0.1667, 0.1169], ["C", 0.3333, 0.5, 0.1169], ["C", 0.5, 0.8333, 0.1169], ["C", 0.5, 0.3333, 0.1169], ["C", 0.6667, 0.6667, 0.1169], ["C", 0.8333, 0.0, 0.1169], ["C", 0.6667, 0.1667, 0.1169], ["C", 0.8333, 0.5, 0.1169], ["C", 0.0, 0.8333, 0.1169], ["C", 0.0, 0.3333, 0.1169], ["Si", 0.1667, 0.6667, 0.1559], ["Si", 0.3333, 0.0, 0.1559], ["Si", 0.1667, 0.1667, 0.1559], ["Si", 0.3333, 0.5, 0.1559], ["Si", 0.5, 0.8333, 0.1559], ["Si", 0.5, 0.3333, 0.1559], ["Si", 0.6667, 0.6667, 0.1559], ["Si", 0.8333, 0.0, 0.1559], ["Si", 0.6667, 0.1667, 0.1559], ["Si", 0.8333, 0.5, 0.1559], ["Si", 0.0, 0.8333, 0.1559], ["Si", 0.0, 0.3333, 0.1559], ["C", 1.0, 0.5, 0.1688], ["C", 0.1667, 0.8333, 0.1688], ["C", 0.0, 0.0, 0.1688], ["C", 0.1667, 0.3333, 0.1688], ["C", 0.3333, 0.6667, 0.1688], ["C", 0.3333, 0.1667, 0.1688], ["C", 0.5, 0.5, 0.1688], ["C", 0.6667, 0.8333, 0.1688], ["C", 0.5, 1.0, 0.1688], ["C", 0.6667, 0.3333, 0.1688], ["C", 0.8333, 0.6667, 0.1688], ["C", 0.8333, 0.1667, 0.1688], ["Si", 1.0, 0.5, 0.2079], ["Si", 0.1667, 0.8333, 0.2079], ["Si", 0.0, 0.0, 0.2079], ["Si", 0.1667, 0.3333, 0.2079], ["Si", 0.3333, 0.6667, 0.2079], ["Si", 0.3333, 0.1667, 0.2079], ["Si", 0.5, 0.5, 0.2079], ["Si", 0.6667, 0.8333, 0.2079], ["Si", 0.5, 1.0, 0.2079], ["Si", 0.6667, 0.3333, 0.2079], ["Si", 0.8333, 0.6667, 0.2079], ["Si", 0.8333, 0.1667, 0.2079], ["C", 0.1667, 0.6667, 0.2209], ["C", 0.3333, 0.0, 0.2209], ["C", 0.1667, 0.1667, 0.2209], ["C", 0.3333, 0.5, 0.2209], ["C", 0.5, 0.8333, 0.2209], ["C", 0.5, 0.3333, 0.2209], ["C", 0.6667, 0.6667, 0.2209], ["C", 0.8333, 0.0, 0.2209], ["C", 0.6667, 0.1667, 0.2209], ["C", 0.8333, 0.5, 0.2209], ["C", 0.0, 0.8333, 0.2209], ["C", 0.0, 0.3333, 0.2209], ["H", 0.1667, 0.6667, 0.243], ["H", 0.3333, 0.0, 0.243], ["H", 0.1667, 0.1667, 0.243], ["H", 0.3333, 0.5, 0.243], ["H", 0.5, 0.8333, 0.243], ["H", 0.5, 0.3333, 0.243], ["H", 0.6667, 0.6667, 0.243], ["H", 0.8333, 0.0, 0.243], ["H", 0.6667, 0.1667, 0.243], ["H", 0.8333, 0.5, 0.243], ["H", 0.0, 0.8333, 0.243], ["H", 0.0, 0.3333, 0.243], ["O", 0.2391, 0.7789, 0.66], ["Pr", 0.7824, 0.2483, 0.744], ["Pr", 0.1446, 0.9686, 0.7997], ["Ti", 0.4837, 0.1674, 0.6951], ["O", 0.3764, 0.9044, 0.9031], ["O", 0.6432, 0.8265, 0.5987], ["Pr", 0.0102, 0.4464, 0.8187], ["O", 0.3417, 0.57, 0.6574], ["O", 0.0573, 0.9676, 0.912], ["Pr", 0.5617, 0.8828, 0.9351], ["N", 0.8036, 0.4465, 0.8392], ["O", 0.9918, 0.4724, 0.5995], ["O", 0.9557, 0.5249, 0.6748], ["O", 0.2757, 0.2537, 0.8894], ["Pr", 0.4049, 0.6155, 0.8086], ["O", 0.365, 0.2103, 0.9654], ["O", 0.2137, 0.7843, 0.7316], ["Pr", 0.7114, 0.1931, 0.6324], ["Pr", 0.0931, 0.1615, 0.694], ["N", 0.9906, 0.8913, 0.7204], ["Pr", 0.261, 0.3894, 0.6194], ["O", 0.2716, 0.0485, 0.8443], ["Pr", 0.4737, 0.2994, 0.864], ["Ti", 0.1798, 0.9465, 0.7253], ["N", 0.7057, 0.4986, 0.9731], ["O", 0.9575, 0.5066, 0.7346], ["O", 0.4864, 0.5155, 0.851], ["O", 0.9146, 0.2596, 0.7831], ["Pr", 0.8111, 0.5747, 0.7033], ["Pr", 0.0127, 0.1751, 0.9339], ["O", 0.5471, 0.0578, 0.7147], ["O", 0.7843, 0.0, 0.9054], ["O", 0.0233, 0.0171, 0.5981], ["O", 0.34, 0.3878, 0.7843], ["O", 0.942, 0.9691, 0.7919], ["O", 0.4335, 0.6269, 0.9076], ["N", 0.2394, 0.6138, 0.8445], ["O", 0.1559, 0.1873, 0.6489], ["N", 0.1835, 0.844, 0.6036], ["O", 0.6446, 0.3058, 0.8955], ["Pr", 0.1751, 0.5965, 0.6938], ["Pr", 0.3729, 0.8711, 0.8538], ["O", 0.5037, 0.0267, 0.9632], ["Pr", 0.0622, 0.0393, 0.8681], ["O", 0.2702, 0.0488, 0.7585], ["Pr", 0.2889, 0.0195, 0.9328], ["Pr", 0.432, 0.8046, 0.6317], ["O", 0.6815, 0.5495, 0.6562], ["O", 0.584, 0.1885, 0.7712], ["Ti", 0.0885, 0.6454, 0.7602], ["Pr", 0.0223, 0.646, 0.6296], ["N", 0.1419, 0.8151, 0.9598], ["Pr", 0.7416, 0.0021, 0.8069], ["Pr", 0.1463, 0.3463, 0.7586], ["N", 0.5008, 0.5022, 0.6016], ["Pr", 0.444, 0.5052, 0.9469], ["N", 0.6856, 0.796, 0.9636], ["Pr", 0.8335, 0.9199, 0.626], ["Pr", 0.7572, 0.3299, 0.9411], ["O", 0.3299, 0.1969, 0.5992], ["Pr", 0.5005, 0.3406, 0.759], ["Pr", 0.4432, 0.9413, 0.7622], ["Pr", 0.6756, 0.9431, 0.7001], ["O", 0.8741, 0.7809, 0.854], ["Ti", 0.6608, 0.515, 0.6186], ["N", 0.5855, 0.3551, 0.7103], ["O", 0.8271, 0.1678, 0.9638], ["O", 0.9661, 0.4849, 0.9681], ["N", 0.6814, 0.9763, 0.653], ["N", 0.0072, 0.2395, 0.854], ["Pr", 0.8694, 0.5552, 0.8813], ["O", 0.6275, 0.9459, 0.8534], ["O", 0.3117, 0.6315, 0.5987], ["Pr", 0.7939, 0.6323, 0.8122], ["O", 0.6741, 0.9603, 0.7567], ["O", 0.4591, 0.8783, 0.8057], ["N", 0.0287, 0.7147, 0.7901], ["O", 0.8424, 0.1488, 0.6001], ["Pr", 0.1595, 0.6086, 0.9393], ["Pr", 0.7913, 0.1813, 0.876], ["N", 0.1859, 0.3606, 0.9612], ["N", 0.8249, 0.672, 0.6028], ["O", 0.6688, 0.3526, 0.6007], ["O", 0.8825, 0.1509, 0.7125], ["N", 0.9587, 0.4059, 0.9087], ["N", 0.1945, 0.5711, 0.7755], ["O", 0.6558, 0.7534, 0.8021], ["O", 0.7333, 0.633, 0.9069], ["O", 0.5129, 0.0205, 0.6018], ["Pr", 0.4652, 0.5003, 0.6882], ["O", 0.6428, 0.704, 0.7099], ["Pr", 0.2228, 0.4464, 0.8771], ["Pr", 0.7878, 0.8095, 0.7542], ["Pr", 0.6482, 0.7411, 0.8758], ["N", 0.369, 0.6757, 0.9631], ["O", 0.7061, 0.5629, 0.7632], ["O", 0.5075, 0.1637, 0.6573], ["Pr", 0.8833, 0.783, 0.9431], ["Pr", 0.2714, 0.0427, 0.6355], ["N", 0.2814, 0.0864, 0.6973], ["O", 0.0073, 0.014, 0.9659], ["N", 0.2382, 0.4012, 0.7122]]}, "structure_after_r2scan": {"lattice_angstrom": [[9.228, 5.328, 0.0], [-9.228, 5.328, 0.0], [0.0, 0.0, 48.455]], "sites_fractional": [["Si", 0.0011, 0.4971, 0.5663], ["Si", 0.17, 0.8345, 0.5692], ["Si", 0.0045, 0.9998, 0.5656], ["Si", 0.1645, 0.3301, 0.5553], ["Si", 0.3278, 0.6632, 0.5657], ["Si", 0.3372, 0.1733, 0.5657], ["Si", 0.5036, 0.5002, 0.5665], ["Si", 0.6577, 0.8283, 0.5651], ["Si", 0.5005, 0.0034, 0.5677], ["Si", 0.6693, 0.3365, 0.5664], ["Si", 0.8344, 0.6707, 0.5678], ["Si", 0.833, 0.1588, 0.5672], ["C", 0.1647, 0.6652, 0.5531], ["C", 0.3347, 0.0032, 0.5541], ["C", 0.1679, 0.1653, 0.5512], ["C", 0.3342, 0.4984, 0.5525], ["C", 0.4943, 0.833, 0.553], ["C", 0.5039, 0.3354, 0.5525], ["C", 0.6663, 0.6665, 0.5528], ["C", 0.8322, 0.9952, 0.5532], ["C", 0.6697, 0.1681, 0.5543], ["C", 0.8357, 0.502, 0.5538], ["C", 0.0025, 0.8331, 0.5536], ["C", 0.9962, 0.3287, 0.5524], ["Si", 0.166, 0.6677, 0.5143], ["Si", 0.3339, 0.0003, 0.5146], ["Si", 0.1667, 0.1651, 0.5122], ["Si", 0.3347, 0.5005, 0.5126], ["Si", 0.4983, 0.834, 0.514], ["Si", 0.5017, 0.3337, 0.5138], ["Si", 0.6674, 0.6664, 0.514], ["Si", 0.8324, 0.9982, 0.5141], ["Si", 0.6666, 0.1664, 0.5145], ["Si", 0.834, 0.5014, 0.5144], ["Si", 0.9999, 0.8323, 0.5145], ["Si", 0.9979, 0.3323, 0.5126], ["C", 0.1667, 0.5, 0.5007], ["C", 0.3333, 0.8333, 0.5007], ["C", 0.1667, 1.0, 0.5007], ["C", 0.3333, 0.3333, 0.5007], ["C", 0.5, 0.6667, 0.5007], ["C", 0.5, 0.1667, 0.5007], ["C", 0.6667, 0.5, 0.5007], ["C", 0.8333, 0.8333, 0.5007], ["C", 0.6667, 1.0, 0.5007], ["C", 0.8333, 0.3333, 0.5007], ["C", 0.0, 0.6667, 0.5007], ["C", 0.0, 0.1667, 0.5007], ["Si", 0.1667, 0.5, 0.4616], ["Si", 0.3333, 0.8333, 0.4616], ["Si", 0.1667, 1.0, 0.4616], ["Si", 0.3333, 0.3333, 0.4616], ["Si", 0.5, 0.6667, 0.4616], ["Si", 0.5, 0.1667, 0.4616], ["Si", 0.6667, 0.5, 0.4616], ["Si", 0.8333, 0.8333, 0.4616], ["Si", 0.6667, 1.0, 0.4616], ["Si", 0.8333, 0.3333, 0.4616], ["Si", 0.0, 0.6667, 0.4616], ["Si", 0.0, 0.1667, 0.4616], ["C", 0.1667, 0.6667, 0.4486], ["C", 0.3333, 0.0, 0.4486], ["C", 0.1667, 0.1667, 0.4486], ["C", 0.3333, 0.5, 0.4486], ["C", 0.5, 0.8333, 0.4486], ["C", 0.5, 0.3333, 0.4486], ["C", 0.6667, 0.6667, 0.4486], ["C", 0.8333, 0.0, 0.4486], ["C", 0.6667, 0.1667, 0.4486], ["C", 0.8333, 0.5, 0.4486], ["C", 0.0, 0.8333, 0.4486], ["C", 0.0, 0.3333, 0.4486], ["Si", 0.1667, 0.6667, 0.4097], ["Si", 0.3333, 0.0, 0.4097], ["Si", 0.1667, 0.1667, 0.4097], ["Si", 0.3333, 0.5, 0.4097], ["Si", 0.5, 0.8333, 0.4097], ["Si", 0.5, 0.3333, 0.4097], ["Si", 0.6667, 0.6667, 0.4097], ["Si", 0.8333, 0.0, 0.4097], ["Si", 0.6667, 0.1667, 0.4097], ["Si", 0.8333, 0.5, 0.4097], ["Si", 0.0, 0.8333, 0.4097], ["Si", 0.0, 0.3333, 0.4097], ["C", 1.0, 0.5, 0.3968], ["C", 0.1667, 0.8333, 0.3968], ["C", 0.0, 0.0, 0.3968], ["C", 0.1667, 0.3333, 0.3968], ["C", 0.3333, 0.6667, 0.3968], ["C", 0.3333, 0.1667, 0.3968], ["C", 0.5, 0.5, 0.3968], ["C", 0.6667, 0.8333, 0.3968], ["C", 0.5, 1.0, 0.3968], ["C", 0.6667, 0.3333, 0.3968], ["C", 0.8333, 0.6667, 0.3968], ["C", 0.8333, 0.1667, 0.3968], ["Si", 1.0, 0.5, 0.3577], ["Si", 0.1667, 0.8333, 0.3577], ["Si", 0.0, 0.0, 0.3577], ["Si", 0.1667, 0.3333, 0.3577], ["Si", 0.3333, 0.6667, 0.3577], ["Si", 0.3333, 0.1667, 0.3577], ["Si", 0.5, 0.5, 0.3577], ["Si", 0.6667, 0.8333, 0.3577], ["Si", 0.5, 1.0, 0.3577], ["Si", 0.6667, 0.3333, 0.3577], ["Si", 0.8333, 0.6667, 0.3577], ["Si", 0.8333, 0.1667, 0.3577], ["C", 0.1667, 0.6667, 0.3447], ["C", 0.3333, 0.0, 0.3447], ["C", 0.1667, 0.1667, 0.3447], ["C", 0.3333, 0.5, 0.3447], ["C", 0.5, 0.8333, 0.3447], ["C", 0.5, 0.3333, 0.3447], ["C", 0.6667, 0.6667, 0.3447], ["C", 0.8333, 0.0, 0.3447], ["C", 0.6667, 0.1667, 0.3447], ["C", 0.8333, 0.5, 0.3447], ["C", 0.0, 0.8333, 0.3447], ["C", 0.0, 0.3333, 0.3447], ["H", 0.1667, 0.6667, 0.3226], ["H", 0.3333, 0.0, 0.3226], ["H", 0.1667, 0.1667, 0.3226], ["H", 0.3333, 0.5, 0.3226], ["H", 0.5, 0.8333, 0.3226], ["H", 0.5, 0.3333, 0.3226], ["H", 0.6667, 0.6667, 0.3226], ["H", 0.8333, 0.0, 0.3226], ["H", 0.6667, 0.1667, 0.3226], ["H", 0.8333, 0.5, 0.3226], ["H", 0.0, 0.8333, 0.3226], ["H", 0.0, 0.3333, 0.3226], ["Si", 0.9924, 0.4932, 0.0001], ["Si", 0.1567, 0.8234, 0.996], ["Si", 0.9995, 0.9998, 0.0], ["Si", 0.1697, 0.3361, 0.9956], ["Si", 0.3414, 0.669, 0.9968], ["Si", 0.3336, 0.1693, 0.9986], ["Si", 0.5224, 0.5001, 0.0043], ["Si", 0.6694, 0.8281, 0.9975], ["Si", 0.4994, 0.0048, 0.9966], ["Si", 0.6661, 0.3543, 0.0022], ["Si", 0.8128, 0.645, 0.0041], ["Si", 0.8356, 0.1662, 0.9998], ["C", 0.1664, 0.662, 0.0105], ["C", 0.3282, 0.9964, 0.0101], ["C", 0.1668, 0.1678, 0.0117], ["C", 0.3424, 0.5004, 0.0103], ["C", 0.5041, 0.8387, 0.0107], ["C", 0.4937, 0.3251, 0.0159], ["C", 0.6672, 0.6722, 0.0167], ["C", 0.8322, 0.9985, 0.0125], ["C", 0.6672, 0.174, 0.0099], ["C", 0.8373, 0.498, 0.0165], ["C", 0.9917, 0.825, 0.0111], ["C", 0.0024, 0.3325, 0.0122], ["Si", 0.1672, 0.6663, 0.0506], ["Si", 0.3318, 0.9984, 0.0504], ["Si", 0.1666, 0.1675, 0.051], ["Si", 0.3353, 0.4997, 0.0509], ["Si", 0.5008, 0.8346, 0.0505], ["Si", 0.4981, 0.3309, 0.0535], ["Si", 0.6666, 0.6687, 0.0539], ["Si", 0.8327, 0.9995, 0.0514], ["Si", 0.6664, 0.1687, 0.051], ["Si", 0.8345, 0.4995, 0.0539], ["Si", 0.9979, 0.831, 0.0513], ["Si", 0.0013, 0.333, 0.0513], ["C", 0.1667, 0.5, 0.0648], ["C", 0.3333, 0.8333, 0.0648], ["C", 0.1667, 1.0, 0.0648], ["C", 0.3333, 0.3333, 0.0648], ["C", 0.5, 0.6667, 0.0648], ["C", 0.5, 0.1667, 0.0648], ["C", 0.6667, 0.5, 0.0648], ["C", 0.8333, 0.8333, 0.0648], ["C", 0.6667, 1.0, 0.0648], ["C", 0.8333, 0.3333, 0.0648], ["C", 0.0, 0.6667, 0.0648], ["C", 0.0, 0.1667, 0.0648], ["Si", 0.1667, 0.5, 0.1039], ["Si", 0.3333, 0.8333, 0.1039], ["Si", 0.1667, 1.0, 0.1039], ["Si", 0.3333, 0.3333, 0.1039], ["Si", 0.5, 0.6667, 0.1039], ["Si", 0.5, 0.1667, 0.1039], ["Si", 0.6667, 0.5, 0.1039], ["Si", 0.8333, 0.8333, 0.1039], ["Si", 0.6667, 1.0, 0.1039], ["Si", 0.8333, 0.3333, 0.1039], ["Si", 0.0, 0.6667, 0.1039], ["Si", 0.0, 0.1667, 0.1039], ["C", 0.1667, 0.6667, 0.1169], ["C", 0.3333, 0.0, 0.1169], ["C", 0.1667, 0.1667, 0.1169], ["C", 0.3333, 0.5, 0.1169], ["C", 0.5, 0.8333, 0.1169], ["C", 0.5, 0.3333, 0.1169], ["C", 0.6667, 0.6667, 0.1169], ["C", 0.8333, 0.0, 0.1169], ["C", 0.6667, 0.1667, 0.1169], ["C", 0.8333, 0.5, 0.1169], ["C", 0.0, 0.8333, 0.1169], ["C", 0.0, 0.3333, 0.1169], ["Si", 0.1667, 0.6667, 0.1559], ["Si", 0.3333, 0.0, 0.1559], ["Si", 0.1667, 0.1667, 0.1559], ["Si", 0.3333, 0.5, 0.1559], ["Si", 0.5, 0.8333, 0.1559], ["Si", 0.5, 0.3333, 0.1559], ["Si", 0.6667, 0.6667, 0.1559], ["Si", 0.8333, 0.0, 0.1559], ["Si", 0.6667, 0.1667, 0.1559], ["Si", 0.8333, 0.5, 0.1559], ["Si", 0.0, 0.8333, 0.1559], ["Si", 0.0, 0.3333, 0.1559], ["C", 1.0, 0.5, 0.1688], ["C", 0.1667, 0.8333, 0.1688], ["C", 0.0, 0.0, 0.1688], ["C", 0.1667, 0.3333, 0.1688], ["C", 0.3333, 0.6667, 0.1688], ["C", 0.3333, 0.1667, 0.1688], ["C", 0.5, 0.5, 0.1688], ["C", 0.6667, 0.8333, 0.1688], ["C", 0.5, 1.0, 0.1688], ["C", 0.6667, 0.3333, 0.1688], ["C", 0.8333, 0.6667, 0.1688], ["C", 0.8333, 0.1667, 0.1688], ["Si", 1.0, 0.5, 0.2079], ["Si", 0.1667, 0.8333, 0.2079], ["Si", 0.0, 0.0, 0.2079], ["Si", 0.1667, 0.3333, 0.2079], ["Si", 0.3333, 0.6667, 0.2079], ["Si", 0.3333, 0.1667, 0.2079], ["Si", 0.5, 0.5, 0.2079], ["Si", 0.6667, 0.8333, 0.2079], ["Si", 0.5, 1.0, 0.2079], ["Si", 0.6667, 0.3333, 0.2079], ["Si", 0.8333, 0.6667, 0.2079], ["Si", 0.8333, 0.1667, 0.2079], ["C", 0.1667, 0.6667, 0.2209], ["C", 0.3333, 0.0, 0.2209], ["C", 0.1667, 0.1667, 0.2209], ["C", 0.3333, 0.5, 0.2209], ["C", 0.5, 0.8333, 0.2209], ["C", 0.5, 0.3333, 0.2209], ["C", 0.6667, 0.6667, 0.2209], ["C", 0.8333, 0.0, 0.2209], ["C", 0.6667, 0.1667, 0.2209], ["C", 0.8333, 0.5, 0.2209], ["C", 0.0, 0.8333, 0.2209], ["C", 0.0, 0.3333, 0.2209], ["H", 0.1667, 0.6667, 0.243], ["H", 0.3333, 0.0, 0.243], ["H", 0.1667, 0.1667, 0.243], ["H", 0.3333, 0.5, 0.243], ["H", 0.5, 0.8333, 0.243], ["H", 0.5, 0.3333, 0.243], ["H", 0.6667, 0.6667, 0.243], ["H", 0.8333, 0.0, 0.243], ["H", 0.6667, 0.1667, 0.243], ["H", 0.8333, 0.5, 0.243], ["H", 0.0, 0.8333, 0.243], ["H", 0.0, 0.3333, 0.243], ["O", 0.2205, 0.749, 0.6611], ["Pr", 0.7525, 0.202, 0.7457], ["Pr", 0.0975, 0.9047, 0.8], ["Ti", 0.4519, 0.1248, 0.6945], ["O", 0.3209, 0.8463, 0.9058], ["O", 0.6342, 0.8217, 0.5984], ["Pr", 0.9938, 0.403, 0.8186], ["O", 0.3297, 0.5492, 0.6566], ["O", 0.0299, 0.9512, 0.912], ["Pr", 0.5404, 0.8646, 0.9334], ["N", 0.7898, 0.3944, 0.84], ["O", 0.0024, 0.4723, 0.5996], ["O", 0.9356, 0.4793, 0.6714], ["O", 0.2614, 0.2294, 0.888], ["Pr", 0.3806, 0.5702, 0.8062], ["O", 0.3582, 0.1987, 0.9653], ["O", 0.198, 0.7355, 0.7309], ["Pr", 0.6973, 0.1822, 0.6333], ["Pr", 0.0869, 0.1427, 0.6934], ["N", 0.95, 0.793, 0.7199], ["Pr", 0.2568, 0.3974, 0.6188], ["O", 0.2549, 0.0047, 0.8437], ["Pr", 0.4527, 0.2556, 0.8631], ["Ti", 0.1451, 0.8853, 0.7246], ["N", 0.668, 0.5009, 0.9777], ["O", 0.9292, 0.4537, 0.7335], ["O", 0.5222, 0.4806, 0.8448], ["O", 0.8823, 0.2139, 0.7842], ["Pr", 0.7955, 0.5302, 0.7017], ["Pr", 0.0031, 0.1525, 0.9346], ["O", 0.5271, 0.0251, 0.7146], ["O", 0.7614, 0.0638, 0.9136], ["O", 0.0289, 0.0202, 0.5987], ["O", 0.3073, 0.339, 0.7834], ["O", 0.9163, 0.9361, 0.7866], ["O", 0.421, 0.6021, 0.904], ["N", 0.2329, 0.5722, 0.8439], ["O", 0.1575, 0.1945, 0.6489], ["N", 0.1823, 0.8357, 0.6041], ["O", 0.6308, 0.2815, 0.8946], ["Pr", 0.1563, 0.5589, 0.6922], ["Pr", 0.353, 0.825, 0.8541], ["O", 0.5042, 0.02, 0.9621], ["Pr", 0.0534, 0.0109, 0.8666], ["O", 0.2257, 0.98, 0.759], ["Pr", 0.2659, 0.0028, 0.9339], ["Pr", 0.4203, 0.8045, 0.6326], ["O", 0.669, 0.5217, 0.6567], ["O", 0.5471, 0.1442, 0.7712], ["Ti", 0.0602, 0.595, 0.7589], ["Pr", 0.0145, 0.6364, 0.6297], ["N", 0.1293, 0.8053, 0.9607], ["Pr", 0.7186, 0.9567, 0.8056], ["Pr", 0.111, 0.2961, 0.7584], ["N", 0.4986, 0.4977, 0.6021], ["Pr", 0.4244, 0.4924, 0.9459], ["N", 0.677, 0.7927, 0.963], ["Pr", 0.824, 0.9197, 0.6246], ["Pr", 0.761, 0.2858, 0.9386], ["O", 0.3297, 0.2, 0.5985], ["Pr", 0.4607, 0.2905, 0.7569], ["Pr", 0.415, 0.9001, 0.7622], ["Pr", 0.6649, 0.9183, 0.7013], ["O", 0.8688, 0.7537, 0.8492], ["Ti", 0.6574, 0.5082, 0.6189], ["N", 0.5498, 0.3153, 0.7084], ["O", 0.8386, 0.1625, 0.9661], ["O", 0.9485, 0.4766, 0.9668], ["N", 0.6738, 0.9664, 0.6542], ["N", 0.9892, 0.2003, 0.8534], ["Pr", 0.8476, 0.5222, 0.8809], ["O", 0.6085, 0.9084, 0.856], ["O", 0.315, 0.6333, 0.5987], ["Pr", 0.7524, 0.5666, 0.8127], ["O", 0.6456, 0.9201, 0.7565], ["O", 0.4375, 0.8323, 0.8057], ["N", 0.9911, 0.6578, 0.7884], ["O", 0.8392, 0.1474, 0.6008], ["Pr", 0.1525, 0.6142, 0.9379], ["Pr", 0.7673, 0.1598, 0.8719], ["N", 0.1782, 0.349, 0.9601], ["N", 0.8235, 0.6695, 0.6039], ["O", 0.6704, 0.3502, 0.6011], ["O", 0.8775, 0.1112, 0.717], ["N", 0.9644, 0.4049, 0.9049], ["N", 0.1633, 0.5209, 0.7756], ["O", 0.6349, 0.7108, 0.8014], ["O", 0.7286, 0.6256, 0.9058], ["O", 0.5102, 0.015, 0.6018], ["Pr", 0.4522, 0.4749, 0.6884], ["O", 0.6128, 0.678, 0.711], ["Pr", 0.1778, 0.4078, 0.8798], ["Pr", 0.7523, 0.753, 0.7543], ["Pr", 0.6203, 0.6875, 0.8715], ["N", 0.3576, 0.6694, 0.9618], ["O", 0.6635, 0.5066, 0.7646], ["O", 0.4766, 0.122, 0.6564], ["Pr", 0.8642, 0.7616, 0.9443], ["Pr", 0.2523, 0.0399, 0.6326], ["N", 0.2479, 0.0412, 0.6988], ["O", 0.0031, 0.9982, 0.9664], ["N", 0.2238, 0.3684, 0.7127]]}, "definitions": "The barrier for holes is the channel's valence edge less the insulator's, and that for electrons is the insulator's conduction edge less the channel's. By our own rule, the glass's valence edge passes over one filled level for every 20 anions, which in oxides usually puts it 0.2 to 0.7 eV under the highest, and with nitrogen can put it further. Its conduction edge passes over up to as many empty levels that are spread over fewer than ten atoms.", "run_times": ["r²SCAN and HSE06 on the channel's crystal in our DFT code (8 atoms): 8 s on 16 vCPUs (Intel Xeon).", "melt, quench and vibrations of the glass with PET-MAD, 6 runs (94 atoms): 745 to 2,291 s each on 4 vCPUs (AMD EPYC, Intel Xeon).", "r²SCAN relaxation of the glass in our DFT code, 6 runs (94 atoms): 591 to 1,099 s each on 16 vCPUs (Intel Xeon).", "levels of the glass in our DFT code, once with HSE06 and twice with dielectric-dependent PBE0, 6 runs (94 atoms): 451 to 552 s each on 16 vCPUs (Intel Xeon).", "melt and quench of the insulator on the channel with PET-MAD, 10 runs (270 atoms): 620 to 3,597 s each on 16 vCPUs (AMD EPYC, Intel Xeon).", "r²SCAN relaxation of the stack in our DFT code, 10 runs (366 atoms): 353 to 1,117 s each on 16 vCPUs (AMD EPYC, Intel Xeon)."]}